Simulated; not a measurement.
{"formula": "CeCdPa2O8", "space_group": "I-4m2", "property": "relaxed structure and formation energy", "method": {"name": "r²SCAN", "program": "dft", "known_error": "On compounds of Pa to Cm in our tests, with or without rVV10, it missed over 50 measured formation enthalpies by 0.07 to 0.08 eV per atom and 147 volumes by 2.2% on average. Its competing phases and elements may have used any of our builds. Put on one zero, their energies agreed within 0.13 meV per atom in nine of ten, but about one magnetic run in fifty ended in another state."}, "notes": ["A learned potential took the relaxation's first steps, and DFT finished it. No distortion of lower symmetry was looked for, except any that an order of spins or orbitals brings, so the crystal may be unstable against one.", "The values with spin–orbit coupling rest on a further run, with no atom moved. All the others leave it out. With Pa to Cm we haven't tested the coupling's effect on the formation energy against measurement, and it can differ much between functionals and between programs.", "The hull is built from a list of measured and predicted phases of these elements, in the same method. Most of those were relaxed by a learned potential and then loosely by DFT, which in a few left the potential's cell as it was.", "In our tests the cohesive energies of Th to Cm missed by up to 1 eV per atom.", "A label such as Pa1 counts that element's sites, in the structure's order.", "Our list of phases has no other structure of this formula, so none was compared.", "Few compounds of Pa have been made, so a missing competing phase is likelier than usual.", "Protactinium has no stable isotope, so this crystal is radioactive.", "Where empty 5f levels set the gap, that in r²SCAN can be far narrower than a hybrid functional's, and we haven't tested it against measurement."], "values": {"formation_energy_eV_per_atom": -3.431, "energy_above_hull_meV_per_atom": 0, "cohesive_energy_eV_per_atom": 6.81, "band_gap_eV": 2.04, "gap_is_direct": true, "least_direct_gap_eV": 2.04, "density_g_per_cm3": 8.93, "volume_Å3_per_atom": 13.05, "magnetic_order": "none", "formation_energy_with_spin_orbit_eV_per_atom": -3.447, "band_gap_with_spin_orbit_eV": 1.94, "least_direct_gap_with_spin_orbit_eV": 1.96, "dimensions_of_bonding": 3, "is_polar": false, "nearest_neighbours_Å": {"Pa–O": 2.29, "Ce–O": 2.35, "Cd–O": 2.41}, "neighbours": {"Ce": "8 O at 2.35 Å [CeO₈ cube]", "Cd": "8 O at 2.41 Å [CdO₈ cube]", "Pa1": "8 O at 2.29 Å [PaO₈ cube]", "Pa2": "8 O at 2.29 Å [PaO₈ cube]", "O": "2 Pa at 2.29 Å, 1 Ce at 2.35 Å and 1 Cd at 2.41 Å"}, "shortest_distances_of_other_pairs_Å": {"Ce–Cd": 3.81, "Ce–Pa": 3.81, "Cd–Pa": 3.81, "Pa–Pa": 3.81}, "lowest_mixture_of_other_formulas": [{"formula": "CdPa2O6", "space_group": "Immm", "share_of_atoms": 0.75, "formation_energy_eV_per_atom": -3.33, "structure_is_by_analogy": true}, {"formula": "CeO2", "space_group": "Fm-3m", "share_of_atoms": 0.25, "formation_energy_eV_per_atom": -3.718, "structure_is_from": "the Materials Project"}], "energy_above_that_mixture_meV_per_atom": -4}, "structure": {"cell": {"a": 5.402, "c": 10.735}, "sites": [["Ce", "2a", 0, 0, 0], ["Cd", "2c", 0, 0.5, 0.25], ["Pa", "2b", 0, 0, 0.5], ["Pa", "2d", 0, 0.5, 0.75], ["O", "16j", 0.2364, 0.2547, 0.6228]], "relaxed_in": "r²SCAN", "before_relaxation": {"source": "a calculated one from the Alexandria database", "space_group": "I-4m2", "cell": {"a": 5.439, "c": 10.801}, "sites": [["Ce", "2a", 0, 0, 0], ["Cd", "2c", 0, 0.5, 0.25], ["Pa", "2b", 0, 0, 0.5], ["Pa", "2d", 0, 0.5, 0.75], ["O", "16j", 0.2353, 0.2556, 0.6224]]}}, "notes_on_the_results": {"notes": ["Through its 8 O, Ce shares edges with 4 Cd and 8 Pa. Through its 8 O, Cd shares edges with 4 Ce and 8 Pa. Through its 8 O, each Pa shares edges with 4 Ce, 4 Cd and 4 Pa.", "The formation energy is relative to fcc Ce, hcp Cd, tetragonal Pa and O₂ molecules.", "No moments survive from a start with parallel spins.", "The band gap is direct, at Γ. The valence bands are as high at a point near k = (0, 0, 0.31), to within 0.01 eV. Here k is in the reciprocal axes of the conventional cell."]}, "run_times": {"relaxation_and_ground_state": ["The learned potential PET-MAD, first guess at the structure, which DFT may not use (12 atoms): 12 s on 4 vCPUs (AMD EPYC).", "r²SCAN single point, 3 runs (12 atoms): from 13 s (36 k-points) to 22 s (245 k-points) on 4 vCPUs (Intel Xeon), summing to 54 s.", "r²SCAN relaxation (12 atoms, 75 k-points, 5 steps): 17 s on 4 vCPUs (Intel Xeon).", "r²SCAN single point with band energies, 3 runs (12 atoms, 75 k-points): from 12 s (bands at 9 k-points) to 26 s (bands at 62 k-points) on 4 vCPUs (Intel Xeon), summing to 59 s.", "r²SCAN+SOC single point with band energies (12 atoms, 36 k-points, bands at 8 k-points): 28 s on 4 vCPUs (Intel Xeon).", "Together these used 11 vCPU-minutes."]}}